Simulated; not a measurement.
{"formula": "TiFeNiIr", "space_group": "Pmmm", "property": "plasma frequency and Fermi velocity", "method": {"name": "r²SCAN", "program": "The DFT code and BoltzTraP2 26.3.1", "known_error": "In our tests on 28 metals, its plasma frequencies missed the measured ones by 13% in the median and were mostly too high, most of all in the magnets Fe and FeSn, at 1.7 and 2.6 times the measured."}, "notes": ["BoltzTraP2 interpolated the bands from 595 irreducible k-points. The sums over the Fermi surface are at 300 K, without spin–orbit coupling. The plasma frequency is Drude's, unscreened. All electrons are taken to have one mean free path λ, which isn't calculated. Correlations that make electrons heavier are left out.", "These are the figures of the magnetic order that is given, and can change much with that order.", "The remaining notes are on the crystal's structure and ground state.", "r²SCAN puts the magnetic metals Cr, Fe and Co too low in energy beside many of their compounds, so one that has been made can seem unstable, most of all where that element is among its competing phases.", "r²SCAN can give a metal moments that are too large, or that the real one lacks, and can choose the wrong order."], "values": {"plasma_frequency_eV": 4.62, "rms_fermi_velocity_1e5_m_per_s": 4.42, "resistivity_times_mean_free_path_1e-16_ohm_m2": 11.2, "lowest_plasma_frequency_eV": 4.28, "highest_plasma_frequency_eV": 4.94, "resistivity_times_mean_free_path_along_best_axis_1e-16_ohm_m2": 10.1, "resistivity_times_mean_free_path_along_worst_axis_1e-16_ohm_m2": 12.7, "spin_polarisation_of_current_percent": -44}, "structure": {"cell": {"a": 3.624, "b": 3.73, "c": 3.829}, "sites": [["Ti", "1a", 0, 0, 0], ["Fe", "1g", 0, 0.5, 0.5], ["Ni", "1d", 0.5, 0, 0.5], ["Ir", "1f", 0.5, 0.5, 0]], "relaxed_in": "r²SCAN", "starting_structure": "a calculated one from the Alexandria database"}, "ground_state": {"method": "r²SCAN", "program": "dft", "energy_above_hull_meV_per_atom": 55, "magnetic_order": "ferromagnetic"}, "notes_on_the_results": {"notes": ["The plasma frequency is 4.94 eV along a, 4.62 along c and 4.28 along b, with a root mean square of 4.62.", "The resistivity times λ is 10.1 × 10⁻¹⁶ Ω m² along a, 11.2 along c and 12.7 along b, with a harmonic mean of 11.2.", "The mean plasma frequency is 2.45 eV for the majority spin and 3.92 eV for the minority spin, which add in squares. In these sums the two spins have 0.11 and 0.43 states per eV and atom, with root-mean-square velocities of 5.25 and 4.19 × 10⁵ m/s. With one relaxation time, the current's spin polarisation is 44%, in favour of the minority spin."]}, "run_times": {"this_property": ["r²SCAN single point with band energies, 3 runs (4 atoms, 4,056 k-points, spin-polarised): from 16 s (bands at 244 k-points) to 20 s (bands at 320 k-points) on 16 vCPUs (AMD EPYC), summing to 52 s.", "BoltzTraP2, band interpolation and Boltzmann transport, 2 runs (4 atoms, 9 bands): 22 s (244 irreducible k-points) and 23 s (595 irreducible k-points) on 4 vCPUs (AMD EPYC).", "Together these used 17 vCPU-minutes."]}}